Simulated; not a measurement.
{"series": "the reactions of one O vacancy (at O229, a vacancy of O) in a stack of amorphous Al₂O₃ on β-Ga₂O₃(-201), by the reagent", "what_changes": "the reagent", "about": "These values are gathered from the members' own records, and the series may have further members that aren't given here. A pair of members is compared in the methods that have both. The methods disagree on it if two put it in opposite orders, each by more than any stated margin, and it's otherwise too close to tell if one is within that margin. Signs are counted likewise. A percentage is null where the mean size is within the margin. Agreement between methods doesn't show that they're right.", "quantities": [{"quantity": "the barrier from the start, in eV", "methods_and_checks": [{"for": ["H that leaves"], "about": "Plane-wave PAW DFT, with waves that fade out about a cutoff of 510 eV and end at 561, the one k-point (¼, ¼, ¼) and 0.01 eV of Gaussian smearing. A learned potential proposed each route, and r²SCAN and HSE06 each relaxed its ends and its elastic band, unless a member's note says otherwise. The other hybrids are single points on HSE06's path, and the other functionals on r²SCAN's. Each member has its own lowest route, so the partner atoms can differ, as well as what the series changes. A route has a start and an end. Each is this route's own local minimum, with the reactants or the products side by side, and their lowest form can lie well under it. Against 10 measured activation energies of H₂'s reaction with dangling bonds and of the H's loss, with zero-point terms, HSE06 was 0.35 eV off on average (16% of their size). That missed our marks, but beat predicting no change between like cases. The others' mean misses were: HISS 0.36 eV (17%), r²SCAN 0.39 eV (18%). At the Si and Ge of a channel, its barriers counted from H₂ in the gas were on average 0.33 eV too low (21%), and its energies to free an H atom 0.48 eV too high (18%). Some of the measured barriers count from H₂ dissolved in the oxide, which could move that first error by 0.1 eV (6%) either way. Those are all in Si, SiGe, SiC or SiO₂, and no other material's, passivant's or step's energy was checked. On amorphous Al₂O₃ on β-Ga₂O₃(-201): The Al₂O₃ has partly ordered, following the crystal, with its O in five planes, so it is no true glass, though its band edges are taken as the glass's."}, {"for": ["H₂"], "about": "Plane-wave PAW DFT, with waves that fade out about a cutoff of 510 eV and end at 561, the one k-point (¼, ¼, ¼) and 0.01 eV of Gaussian smearing. A learned potential proposed each route, and r²SCAN and HSE06 each relaxed its ends and its elastic band, unless a member's note says otherwise. The other hybrids are single points on HSE06's path, and the other functionals on r²SCAN's. Each member has its own lowest route, so the partner atoms can differ, as well as what the series changes. A route has a start and an end. Each is this route's own local minimum, with the reactants or the products side by side, and their lowest form can lie well under it. A site alone was relaxed once from the clean stack's structure, with no search for lower forms. Against 10 measured activation energies of H₂'s reaction with dangling bonds and of the H's loss, with zero-point terms, HSE06 was 0.35 eV off on average (16% of their size). That missed our marks, but beat predicting no change between like cases. The others' mean misses were: HISS 0.36 eV (17%), r²SCAN 0.39 eV (18%). At the Si and Ge of a channel, its barriers counted from H₂ in the gas were on average 0.33 eV too low (21%), and its energies to free an H atom 0.48 eV too high (18%). Some of the measured barriers count from H₂ dissolved in the oxide, which could move that first error by 0.1 eV (6%) either way. Those are all in Si, SiGe, SiC or SiO₂, and no other material's, passivant's or step's energy was checked. On amorphous Al₂O₃ on β-Ga₂O₃(-201): The Al₂O₃ has partly ordered, following the crystal, with its O in five planes, so it is no true glass, though its band edges are taken as the glass's."}], "members": [{"member": "H that leaves", "note": "The step is H in the O vacancy → the vacancy + H on a nearby anion, in a cell of charge +1.", "HSE06": 2.94, "HISS": 3.18, "r²SCAN": 3.01}, {"member": "H₂", "note": "The step is the O vacancy + H₂ → 2 H on its cations.", "HSE06": 1.07, "HISS": 1.19, "r²SCAN": 0.92, "r²SCAN+rVV10": 0.91, "RPBE": 0.98}], "agreement": {"margin": 0.05, "all methods": {"on_each_member's_sign": {"agree": 2, "disagree": 0}, "on_each_pair's_order": {"agree": 1, "disagree": 0}}, "HISS against HSE06": {"on_each_member's_sign": {"agree": 2, "disagree": 0}, "on_each_pair's_order": {"agree": 1, "disagree": 0}, "mean_difference": 0.18, "mean_absolute_difference_as_percent_of_the_mean_size": 9.0, "mean_absolute_difference_in_changes_between_members_as_percent_of_their_mean_size": 6.4}, "r²SCAN against HSE06": {"on_each_member's_sign": {"agree": 2, "disagree": 0}, "on_each_pair's_order": {"agree": 1, "disagree": 0}, "mean_difference": -0.04, "mean_absolute_difference_as_percent_of_the_mean_size": 5.5, "mean_absolute_difference_in_changes_between_members_as_percent_of_their_mean_size": 11.8}}}, {"quantity": "the reverse barrier, in eV", "methods_and_checks": [{"for": ["H that leaves"], "about": "Plane-wave PAW DFT, with waves that fade out about a cutoff of 510 eV and end at 561, the one k-point (¼, ¼, ¼) and 0.01 eV of Gaussian smearing. A learned potential proposed each route, and r²SCAN and HSE06 each relaxed its ends and its elastic band, unless a member's note says otherwise. The other hybrids are single points on HSE06's path, and the other functionals on r²SCAN's. Each member has its own lowest route, so the partner atoms can differ, as well as what the series changes. A route has a start and an end. Each is this route's own local minimum, with the reactants or the products side by side, and their lowest form can lie well under it. Against 10 measured activation energies of H₂'s reaction with dangling bonds and of the H's loss, with zero-point terms, HSE06 was 0.35 eV off on average (16% of their size). That missed our marks, but beat predicting no change between like cases. The others' mean misses were: HISS 0.36 eV (17%), r²SCAN 0.39 eV (18%). At the Si and Ge of a channel, its barriers counted from H₂ in the gas were on average 0.33 eV too low (21%), and its energies to free an H atom 0.48 eV too high (18%). Some of the measured barriers count from H₂ dissolved in the oxide, which could move that first error by 0.1 eV (6%) either way. Those are all in Si, SiGe, SiC or SiO₂, and no other material's, passivant's or step's energy was checked. On amorphous Al₂O₃ on β-Ga₂O₃(-201): The Al₂O₃ has partly ordered, following the crystal, with its O in five planes, so it is no true glass, though its band edges are taken as the glass's."}, {"for": ["H₂"], "about": "Plane-wave PAW DFT, with waves that fade out about a cutoff of 510 eV and end at 561, the one k-point (¼, ¼, ¼) and 0.01 eV of Gaussian smearing. A learned potential proposed each route, and r²SCAN and HSE06 each relaxed its ends and its elastic band, unless a member's note says otherwise. The other hybrids are single points on HSE06's path, and the other functionals on r²SCAN's. Each member has its own lowest route, so the partner atoms can differ, as well as what the series changes. A route has a start and an end. Each is this route's own local minimum, with the reactants or the products side by side, and their lowest form can lie well under it. A site alone was relaxed once from the clean stack's structure, with no search for lower forms. Against 10 measured activation energies of H₂'s reaction with dangling bonds and of the H's loss, with zero-point terms, HSE06 was 0.35 eV off on average (16% of their size). That missed our marks, but beat predicting no change between like cases. The others' mean misses were: HISS 0.36 eV (17%), r²SCAN 0.39 eV (18%). At the Si and Ge of a channel, its barriers counted from H₂ in the gas were on average 0.33 eV too low (21%), and its energies to free an H atom 0.48 eV too high (18%). Some of the measured barriers count from H₂ dissolved in the oxide, which could move that first error by 0.1 eV (6%) either way. Those are all in Si, SiGe, SiC or SiO₂, and no other material's, passivant's or step's energy was checked. On amorphous Al₂O₃ on β-Ga₂O₃(-201): The Al₂O₃ has partly ordered, following the crystal, with its O in five planes, so it is no true glass, though its band edges are taken as the glass's."}], "members": [{"member": "H that leaves", "note": "The step is H in the O vacancy → the vacancy + H on a nearby anion, in a cell of charge +1.", "HSE06": 0.21, "HISS": 0.25, "r²SCAN": 0.14}, {"member": "H₂", "note": "The step is the O vacancy + H₂ → 2 H on its cations.", "HSE06": 2.89, "HISS": 3.22, "r²SCAN": 2.8, "r²SCAN+rVV10": 2.76, "RPBE": 2.52}], "agreement": {"margin": 0.05, "all methods": {"on_each_member's_sign": {"agree": 2, "disagree": 0}, "on_each_pair's_order": {"agree": 1, "disagree": 0}}, "HISS against HSE06": {"on_each_member's_sign": {"agree": 2, "disagree": 0}, "on_each_pair's_order": {"agree": 1, "disagree": 0}, "mean_difference": 0.185, "mean_absolute_difference_as_percent_of_the_mean_size": 11.9, "mean_absolute_difference_in_changes_between_members_as_percent_of_their_mean_size": 10.8}, "r²SCAN against HSE06": {"on_each_member's_sign": {"agree": 2, "disagree": 0}, "on_each_pair's_order": {"agree": 1, "disagree": 0}, "mean_difference": -0.08, "mean_absolute_difference_as_percent_of_the_mean_size": 5.2, "mean_absolute_difference_in_changes_between_members_as_percent_of_their_mean_size": 0.7}}}, {"quantity": "the reaction energy, in eV", "methods_and_checks": [{"for": ["H that leaves"], "about": "Plane-wave PAW DFT, with waves that fade out about a cutoff of 510 eV and end at 561, the one k-point (¼, ¼, ¼) and 0.01 eV of Gaussian smearing. A learned potential proposed each route, and r²SCAN and HSE06 each relaxed its ends and its elastic band, unless a member's note says otherwise. The other hybrids are single points on HSE06's path, and the other functionals on r²SCAN's. Each member has its own lowest route, so the partner atoms can differ, as well as what the series changes. A route has a start and an end. Each is this route's own local minimum, with the reactants or the products side by side, and their lowest form can lie well under it. Against 10 measured activation energies of H₂'s reaction with dangling bonds and of the H's loss, with zero-point terms, HSE06 was 0.35 eV off on average (16% of their size). That missed our marks, but beat predicting no change between like cases. The others' mean misses were: HISS 0.36 eV (17%), r²SCAN 0.39 eV (18%). At the Si and Ge of a channel, its barriers counted from H₂ in the gas were on average 0.33 eV too low (21%), and its energies to free an H atom 0.48 eV too high (18%). Some of the measured barriers count from H₂ dissolved in the oxide, which could move that first error by 0.1 eV (6%) either way. Those are all in Si, SiGe, SiC or SiO₂, and no other material's, passivant's or step's energy was checked. On amorphous Al₂O₃ on β-Ga₂O₃(-201): The Al₂O₃ has partly ordered, following the crystal, with its O in five planes, so it is no true glass, though its band edges are taken as the glass's."}, {"for": ["H₂"], "about": "Plane-wave PAW DFT, with waves that fade out about a cutoff of 510 eV and end at 561, the one k-point (¼, ¼, ¼) and 0.01 eV of Gaussian smearing. A learned potential proposed each route, and r²SCAN and HSE06 each relaxed its ends and its elastic band, unless a member's note says otherwise. The other hybrids are single points on HSE06's path, and the other functionals on r²SCAN's. Each member has its own lowest route, so the partner atoms can differ, as well as what the series changes. A route has a start and an end. Each is this route's own local minimum, with the reactants or the products side by side, and their lowest form can lie well under it. A site alone was relaxed once from the clean stack's structure, with no search for lower forms. Against 10 measured activation energies of H₂'s reaction with dangling bonds and of the H's loss, with zero-point terms, HSE06 was 0.35 eV off on average (16% of their size). That missed our marks, but beat predicting no change between like cases. The others' mean misses were: HISS 0.36 eV (17%), r²SCAN 0.39 eV (18%). At the Si and Ge of a channel, its barriers counted from H₂ in the gas were on average 0.33 eV too low (21%), and its energies to free an H atom 0.48 eV too high (18%). Some of the measured barriers count from H₂ dissolved in the oxide, which could move that first error by 0.1 eV (6%) either way. Those are all in Si, SiGe, SiC or SiO₂, and no other material's, passivant's or step's energy was checked. On amorphous Al₂O₃ on β-Ga₂O₃(-201): The Al₂O₃ has partly ordered, following the crystal, with its O in five planes, so it is no true glass, though its band edges are taken as the glass's."}], "members": [{"member": "H that leaves", "note": "The step is H in the O vacancy → the vacancy + H on a nearby anion, in a cell of charge +1.", "HSE06": 2.73, "HISS": 2.93, "r²SCAN": 2.86}, {"member": "H₂", "note": "The step is the O vacancy + H₂ → 2 H on its cations.", "HSE06": -1.82, "HISS": -2.03, "r²SCAN": -1.87, "r²SCAN+rVV10": -1.84, "RPBE": -1.55}], "agreement": {"margin": 0.05, "all methods": {"on_each_member's_sign": {"agree": 2, "disagree": 0}, "on_each_pair's_order": {"agree": 1, "disagree": 0}}, "HISS against HSE06": {"on_each_member's_sign": {"agree": 2, "disagree": 0}, "on_each_pair's_order": {"agree": 1, "disagree": 0}, "mean_difference": -0.005, "mean_absolute_difference_as_percent_of_the_mean_size": 9.0, "mean_absolute_difference_in_changes_between_members_as_percent_of_their_mean_size": 9.0}, "r²SCAN against HSE06": {"on_each_member's_sign": {"agree": 2, "disagree": 0}, "on_each_pair's_order": {"agree": 1, "disagree": 0}, "mean_difference": 0.04, "mean_absolute_difference_as_percent_of_the_mean_size": 4.0, "mean_absolute_difference_in_changes_between_members_as_percent_of_their_mean_size": 4.0}}}]}